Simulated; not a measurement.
{"formula": "Mg14CrZn", "space_group": "Amm2", "property": "altermagnetism and spin splitting", "method": {"name": "r²SCAN", "program": "dft", "known_error": "Its classing of a given order agreed with a second analysis for all 137 antiferromagnets in our tests, so it is as sure as the calculated order and structure."}, "notes": ["The remaining notes are on the crystal's structure and ground state.", "r²SCAN puts the magnetic metals Cr, Fe and Co too low in energy beside many of their compounds, so one that has been made can seem unstable, most of all where that element is among its competing phases.", "r²SCAN can give a metal moments that are too large, or that the real one lacks, and can choose the wrong order."], "caution": "The crystal's structure or ground state is in some doubt; see the notes after the results.", "values": {"is_altermagnet": false, "largest_spin_moment_within_a_sphere_μB": 4.03}, "structure": {"cell": {"a": 10.092, "b": 6.252, "c": 10.834}, "sites": [["Mg", "2a", 0, 0, 0], ["Mg", "2a", 0, 0, 0.5007], ["Mg", "4c", 0.2513, 0, 0.1662], ["Mg", "4c", 0.2539, 0, 0.6666], ["Mg", "4d", 0, 0.2495, 0.7525], ["Mg", "4e", 0.5, 0.2482, 0.2469], ["Mg", "8f", 0.262, 0.2505, 0.9203], ["Cr", "2b", 0.5, 0, 0.0014], ["Zn", "2b", 0.5, 0, 0.5013]], "relaxed_in": "r²SCAN", "starting_structure": "a calculated one from the Alexandria database"}, "ground_state": {"method": "r²SCAN", "program": "dft", "energy_above_hull_meV_per_atom": 51, "magnetic_order": "antiferromagnetic"}, "notes_on_the_results": {"notes": ["In the calculated order, spins are opposed in 2/3 of the Cr–Cr pairs at 6.25 Å. The real crystal's pattern can be another.", "It isn't an altermagnet, since a translation takes one spin's atoms to the other's, which makes the two spins' bands the same at every k-point. None of the orders that were searched is one.", "The remaining notes are on the crystal's structure and ground state.", "In its magnetic order, a distortion strains the crystal by up to 0.2%, which is averaged out in the structure that is given."]}}